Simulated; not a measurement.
{"formula": "Ba4NiO6", "space_group": "R-3c", "property": "lattice thermal conductivity", "of": {"temperature_K": 300}, "method": {"name": "the phonons' Boltzmann equation with three-phonon, four-phonon and isotope scattering, and wave-like tunnelling between branches, on forces from r²SCAN+U", "program": "The DFT code, phono3py 4.13 and FourPhonon 1.3, with our own scripts for the force constants", "known_error": "In our test of r²SCAN near 300 K on 44 crystals that are bonded in three dimensions, it lay typically 13% above single crystals' measured values and 50% above polycrystals', and one in ten was off by a factor of 2."}, "notes": ["The crystal is taken as perfectly ordered, and any mixing of its elements on one kind of site, as in a solid solution, would usually lower the conductivity, and greatly if their masses differ widely.", "The conductivity is a mean over directions, for the perfect lattice as it is at 0 K, whether or not that survives to this temperature.", "The force constants were fitted to the forces in 64 randomly displaced supercells, with Born charges found by perturbation theory with r²SCAN+U.", "The strongest bonds set the cubic forces' share, which says little of a loosely held atom.", "The carriers' medians are weighted by the heat that each mode carries, and that of the free path needn't be the product of the other two. These medians follow whichever modes still carry the heat, so more scattering can raise them.", "Branches are counted from the lowest at each wavevector.", "The phonons' mesh has 375 wavevectors, and a listed mode's share of the heat is that of all its equivalent wavevectors together. The modes nearest Γ also stand for the longer waves that the mesh misses, so their shares, and those of the lowest frequencies, depend on the mesh.", "Tunnelling between branches is in the conductivity, and is left out of the shares of the heat and of the medians.", "An element's sites are numbered in the order in which the structure lists them.", "Wavevectors q are in the reciprocal axes of the conventional cell.", "The remaining notes are on the crystal's structure and ground state.", "In a compound of low-spin Fe, Co or Ni without moments, the gap in r²SCAN+U can be too wide as well as too narrow."], "values": {"conductivity_W_per_m_K": 3.0, "conductivity_by_axis_W_per_m_K": {"a": 2.9, "b": 2.9, "c": 3.3}, "isotopically_pure_conductivity_W_per_m_K": 3.0, "conductivity_in_100_nm_grains_W_per_m_K": 2.2, "conductivity_by_axis_within_one_100_nm_grain_W_per_m_K": {"a": 2.0, "b": 2.0, "c": 2.5}, "frequency_below_which_heat_is_carried_in_100_nm_grains_cm-1": {"50%": 60, "90%": 219}, "percent_of_heat_by_the_lowest_three_branches_in_100_nm_grains": 51, "lattice_thermal_diffusivity_mm2_per_s": 1.4, "isochoric_heat_capacity_MJ_per_m3_K": 2.12, "heat_carriers": {"median_free_path_nm": 31, "median_speed_km_per_s": 2.2, "median_lifetime_ps": 12, "percent_of_heat_capacity_that_carries_half_the_heat": 0.74}, "frequency_below_which_heat_is_carried_cm-1": {"50%": 43, "90%": 164}, "percent_of_heat_by_frequency_cm-1": {"0 to 50": 56, "50 to 100": 25, "100 to 150": 8, "150 to 200": 4, "200 to 250": 2, "250 to 300": 0, "over 300": 5}, "percent_of_heat_by_branch": {"1": 17, "2": 26, "3": 21, "4": 2, "5": 7, "6": 1, "7 to 66": 26}, "modes_that_carry_the_most_heat": [{"branch": 3, "at": "q = (1/5, 0, 0)", "equivalent_wavevectors": 6, "frequency_cm-1": 35, "speed_km_per_s": 4.3, "lifetime_ps": 34, "percent_of_heat": 8.4}, {"branch": 2, "at": "q = (1/5, 0, 0)", "equivalent_wavevectors": 6, "frequency_cm-1": 19, "speed_km_per_s": 2.4, "lifetime_ps": 68, "percent_of_heat": 5.3}, {"branch": 3, "at": "q = (0, 0, 1/5)", "equivalent_wavevectors": 2, "frequency_cm-1": 28, "speed_km_per_s": 5.0, "lifetime_ps": 52, "percent_of_heat": 3.9}, {"branch": 2, "at": "q = (0, 1/5, 1/5)", "equivalent_wavevectors": 6, "frequency_cm-1": 26, "speed_km_per_s": 2.6, "lifetime_ps": 48, "percent_of_heat": 3.4}, {"branch": 2, "at": "q = (1/5, 0, 1/5)", "equivalent_wavevectors": 6, "frequency_cm-1": 26, "speed_km_per_s": 2.6, "lifetime_ps": 40, "percent_of_heat": 2.9}, {"branch": 1, "at": "q = (0, 1/5, 1/5)", "equivalent_wavevectors": 6, "frequency_cm-1": 22, "speed_km_per_s": 2.4, "lifetime_ps": 47, "percent_of_heat": 2.8}, {"branch": 3, "at": "q = (1/5, 0, 1/5)", "equivalent_wavevectors": 6, "frequency_cm-1": 40, "speed_km_per_s": 3.9, "lifetime_ps": 17, "percent_of_heat": 2.5}, {"branch": 1, "at": "q = (1/5, 0, 0)", "equivalent_wavevectors": 6, "frequency_cm-1": 17, "speed_km_per_s": 2.1, "lifetime_ps": 33, "percent_of_heat": 2.0}], "heat_capacity_weighted_anharmonic_linewidth_percent_of_frequency": 2.4, "cubic_forces_at_classical_thermal_displacements_percent_of_harmonic": 17, "four_phonon_percent_of_heat_carrying_phonons_scattering": 5, "tunnelling_percent_of_conductivity": 9}, "structure": {"cell": {"a": 10.082, "c": 12.657}, "sites": [["Ba", "6a", 0, 0, 0.25], ["Ba", "18e", 0.3706, 0, 0.25], ["Ni", "6b", 0, 0, 0], ["O", "36f", 0.0187, 0.1688, 0.4105]], "relaxed_in": "r²SCAN+U (U = 2.4 eV on Ni)", "starting_structure": "a guess, made by putting other elements into another crystal's structure, and relaxing or resizing it with learned potentials"}, "ground_state": {"method": "r²SCAN+U", "program": "dft", "energy_above_hull_meV_per_atom": 57, "magnetic_order": "none"}, "notes_on_the_results": {"notes": ["The conductivity would be 4% higher without four-phonon scattering, and unchanged in the relaxation-time approximation.", "Our own correction for the longest sound waves, which phono3py's mesh samples poorly, gives 13% of the conductivity.", "The grains' walls are taken to scatter every phonon. The conductivity in grains includes 0.28 W/(m K) of tunnelling, which was calculated again with the walls' scattering added to the modes' widths. The values by axis within one grain include tunnelling.", "Tunnelling isn't calculated again for the mean values without four-phonon scattering and with one isotope of each element, but is held at 0.28 W/(m K).", "By the fitted force constants, the lowest optical mode at Γ is 53 cm⁻¹, with 93% of its kinetic energy on Ba (64% on Ba1 and 28% on Ba2); and the lowest mode of the waves that double the cell, at q = (0, 1/2, 1), is 43 cm⁻¹, with 94% of its kinetic energy on Ba (47% on Ba1 and 47% on Ba2). A mode can be low because its atoms are heavy, so these shares needn't show which atom is held most loosely.", "A separate calculation of its harmonic spectrum, by frozen waves, found no imaginary mode at its own wavevectors."]}, "run_times": {"this_property": ["Drawing of randomly displaced supercells: 2 s on 4 vCPUs (AMD EPYC).", "r²SCAN+U single point, 68 runs: from 9 s (66 atoms, 6 k-points) to 66 s (110 atoms, 12 k-points) on 16 vCPUs (AMD EPYC), summing to 31 min.", "r²SCAN+U DFPT permittivity and Born charges with their ground state (22 atoms, 54 k-points, 96-point k-mesh for the field's response in a reduced basis): 3.4 min on 16 vCPUs (AMD EPYC).", "phono3py and FourPhonon, phonon Boltzmann transport with three-phonon scattering and randomly sampled four-phonon processes, after a fit of force constants to given forces (22 atoms, 375 three-phonon q-points): 5.7 min on 16 vCPUs (Intel Xeon).", "Together these used 11 vCPU-hours."]}}